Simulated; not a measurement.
{"formula": "Ba8Hf3Sb4O24", "space_group": "I4/mmm", "property": "Mössbauer parameters", "of": {"nucleus": "121Sb"}, "method": {"name": "r²SCAN", "program": "dft", "known_error": "In our tests its isomer shifts missed 16 measured ones by 0.5 mm/s on average, and its quadrupole couplings missed 83 measured ones of various elements, three of them Sb's, by 10% in the median."}, "notes": ["The parameters are for atoms at rest. Velocities are for the γ ray of 37.13 keV. The coupling is eQVzz, for the ground level's tabulated quadrupole moment Q of −543 mb (Stone, IAEA, INDC(NDS)-0833, 2021). A site's number counts its element's sites in the structure's order.", "The isomer shift is against InSb, from the density at the nucleus by a straight line that is fitted to the measured shifts of 16 sites. In our tests that line put InSb itself at +0.47 mm/s, and not at zero. How well it ranks similar crystals hasn't been tested.", "Spin–orbit coupling is left out, which can move the gradients at and beside Hf and Sb. In our tests it moved some heavy elements' by next to nothing, and Bi's in Bi₂Se₃ by over half.", "The remaining notes are on the crystal's structure and ground state.", "The gap in r²SCAN is typically 20 to 30% too narrow, by our tests."], "structure": {"cell": {"a": 8.256, "c": 16.635}, "sites": [["Ba", "16m", 0.2336, 0.2336, 0.3816], ["Hf", "2a", 0, 0, 0], ["Hf", "4d", 0, 0.5, 0.25], ["Sb", "4c", 0, 0.5, 0], ["Sb", "4e", 0, 0, 0.2424], ["O", "4e", 0, 0, 0.1247], ["O", "4e", 0, 0, 0.3575], ["O", "8g", 0, 0.5, 0.1243], ["O", "8i", 0.2518, 0, 0], ["O", "8j", 0.2298, 0.5, 0], ["O", "16n", 0, 0.2468, 0.2436]], "relaxed_in": "r²SCAN", "starting_structure": "a guess, made by putting other elements into another crystal's structure, and relaxing or resizing it with learned potentials"}, "values": {"sites": {"Sb1": {"isomer_shift_mm_per_s": 7.3, "quadrupole_coupling_mm_per_s": 13.05, "Vzz_1e21_V_per_m2": -29.8, "asymmetry": 0.1, "Vzz_axis": "at right angles to c (towards a neighbouring O)"}, "Sb2": {"isomer_shift_mm_per_s": 8.06, "quadrupole_coupling_mm_per_s": 7.12, "Vzz_1e21_V_per_m2": -16.2, "asymmetry": 0, "Vzz_axis": "along c (towards a neighbouring O)"}}, "mean_isomer_shift_mm_per_s": 7.68}, "ground_state": {"method": "r²SCAN", "program": "dft", "energy_above_hull_meV_per_atom": 0, "magnetic_order": "none"}, "notes_on_the_results": {"notes": ["By Löwdin's projections, Sb1's valence shell holds 0.96 s and 1.81 p electrons, of which the p orbital along the axis of Vzz holds 0.61 electrons, and the two across it 0.60 each on average; Sb2's valence shell holds 0.95 s and 1.79 p electrons, of which the p orbital along the axis of Vzz holds 0.60 electrons, and the two across it 0.60 each on average. These counts move charge from anions to cations, so they compare only between sites with like neighbours, and to about 0.03 electron. In our tests an imbalance of under 0.2 electron followed the gradient poorly. In a few test crystals an s electron was worth about −19 mm/s of shift, and a p electron +1."]}, "run_times": {"this_property": ["r²SCAN single point with electric field gradients (39 atoms, 75 k-points): 12 s on 16 vCPUs (AMD EPYC).", "r²SCAN single point (39 atoms, 75 k-points): 18 s on 16 vCPUs (AMD EPYC).", "Together these used 8.0 vCPU-minutes."]}}